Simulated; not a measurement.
{"formula": "Yb2NiOs3", "space_group": "R-3m", "property": "relaxed structure and formation energy", "method": {"name": "r²SCAN", "program": "our DFT code", "known_error": "On alloys and other crystals with few anions or none in our tests, it missed measured formation enthalpies by 0.05 eV per atom and volumes by 1.5% on average. Its competing phases and elements may have used any of our builds. Put on one zero, their energies agreed within 0.13 meV per atom in nine of ten, but about one magnetic run in fifty ended in another state."}, "notes": ["A learned potential took the relaxation's first steps, and DFT finished it. No distortion of lower symmetry was looked for, except any that an order of spins or orbitals brings, so the crystal may be unstable against one.", "The values with spin–orbit coupling rest on a further run, with no atom moved. All the others leave it out. In our tests on six compounds, our DFT code and VASP differed by 0.01 eV per atom on average in the coupling's effect on the formation energy.", "The hull is built from a list of measured and predicted phases of these elements, in the same method. Most of those were relaxed by a learned potential and then loosely by DFT, which in a few left the potential's cell as it was.", "In our tests the cohesive energies of 22 transition metals missed by 0.4 eV per atom on average, and a compound carries its elements' errors in proportion.", "The states at the Fermi level are averaged over about 0.1 eV.", "The formation energy is relative to fcc Yb, ferromagnetic fcc Ni and hcp Os.", "Our list of phases has no other structure of this formula, so none was compared.", "r²SCAN binds trivalent Yb too weakly, by about 0.6 eV for each Yb atom beyond its usual error, and divalent YbCl₂ by 0.4, in our tests against measurement. It also puts Yb's filled 4f levels too high, which narrows the gap of a compound of divalent Yb or closes it."], "caution": "Some of these results are doubtful; see the notes after them.", "structure": {"cell": {"a": 5.171, "c": 13.066}, "sites": [["Yb", "6c", 0, 0, 0.376], ["Ni", "3a", 0, 0, 0], ["Os", "9d", 0.5, 0, 0.5]], "relaxed_in": "r²SCAN", "before_relaxation": {"source": "a guess, made by putting other elements into another crystal's structure, and relaxing or resizing it with learned potentials", "space_group": "R-3m", "cell": {"a": 5.183, "c": 12.963}, "sites": [["Yb", "6c", 0, 0, 0.3761], ["Ni", "3a", 0, 0, 0], ["Os", "9d", 0.5, 0, 0.5]]}}, "values": {"formation_energy_eV_per_atom": -0.247, "energy_above_hull_meV_per_atom": 0, "cohesive_energy_eV_per_atom": 5.76, "band_gap_eV": 0.0, "states_at_fermi_level_per_eV_per_atom": 1.19, "unenhanced_sommerfeld_coefficient_mJ_per_K2_per_mol_of_atoms": 2.8, "density_g_per_cm3": 16.06, "volume_Å3_per_atom": 16.81, "magnetic_order": "none", "kind_of_order_is_decided_in_this_method": false, "formation_energy_with_spin_orbit_eV_per_atom": -0.301, "band_gap_with_spin_orbit_eV": 0.0, "states_at_fermi_level_with_spin_orbit_per_eV_per_atom": 2.11, "dimensions_of_bonding": 3, "is_polar": false, "nearest_neighbours_Å": {"Os–Os": 2.59, "Ni–Os": 2.64, "Yb–Ni": 3.04}, "neighbours": {"Yb": "3 Ni at 3.04 Å, 9 Os (6 at 3.05 and 3 at 3.12 Å) and 4 Yb (3 at 3.19 and 1 at 3.24 Å)", "Ni": "6 Os at 2.64 Å and 6 Yb at 3.04 Å [icosahedron]", "Os": "4 Os at 2.59 Å, 2 Ni at 2.64 Å and 6 Yb (4 at 3.05 and 2 at 3.12 Å) [icosahedron]"}, "lowest_mixture_of_other_formulas": [{"formula": "YbOs2", "space_group": "P6_3/mmc", "share_of_atoms": 0.75, "formation_energy_eV_per_atom": -0.218, "structure_is_from": "the Materials Project"}, {"formula": "YbNi2", "space_group": "Fd-3m", "share_of_atoms": 0.25, "formation_energy_eV_per_atom": -0.316, "structure_is_from": "the Materials Project"}], "energy_above_that_mixture_meV_per_atom": -4}, "notes_on_the_results": {"notes": ["The relaxed crystal is itself among the listed phases, one built by analogy with a form of Y₂CoOs₃.", "The magnetic order is undecided, since the lowest states are too close to rank with confidence. One of them has a net moment of 0.4 μB per formula unit, and the values are for another.", "This is the lowest state found from seven collinear starts. With the full k-points, and relaxed only where that promised a gain, this state lies 0.3 meV per Yb below parallel spins.", "Spin–orbit coupling's change in the states at the Fermi level is so large that it may come from a sharp peak in the density of states, and is then unreliable."]}, "run_times": {"relaxation_and_ground_state": ["The learned potential PET-OMat, first guess at the structure, which DFT may not use (6 atoms): 8 s on 4 vCPUs (AMD EPYC).", "Our DFT code, r²SCAN single point, 16 runs: from 11 s (6 atoms, 432 k-points, light settings) to 81 s (12 atoms, 256 k-points, spin-polarised, light settings) on 4 vCPUs, summing to 7.4 min.", "Our DFT code, r²SCAN single point, 5 runs (12 atoms, spin-polarised, light settings): from 13 s to 93 s (both of those: 216 k-points) on 16 vCPUs, summing to 2.6 min.", "Our DFT code, r²SCAN relaxation, 3 runs (6 atoms, 4 steps): from 8 s (1,024 k-points) to 14 s (7×7×7 k-mesh, spin-polarised) on 16 vCPUs (Intel Xeon), summing to 33 s.", "Our DFT code, r²SCAN single point (6 atoms, 432 k-points, spin-polarised, light settings): 43 s on 4 vCPUs (AMD EPYC).", "Our DFT code, r²SCAN single point with band energies (6 atoms, 432 k-points, bands at 247 k-points): 24 s on 4 vCPUs (Intel Xeon).", "Our DFT code, r²SCAN single point with density of states (6 atoms, 6×6×6 k-mesh, 12×12×12 k-mesh for the density of states): 19 s on 4 vCPUs (AMD EPYC).", "Our DFT code, r²SCAN+SOC single point with density of states (6 atoms, 6×6×6 k-mesh, 12×12×12 k-mesh for the density of states): 15 s on 16 vCPUs (Intel Xeon).", "Together these used 90 vCPU-minutes."]}}